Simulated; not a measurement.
{"material": "amorphous Si₃₈Zn₃₇B₂₅ oxide", "family": "silicate glasses and oxynitrides", "design": {"base": "B", "second": "Si", "second_percent": 38, "third": "Zn", "third_percent": 37, "fourth": null, "fourth_percent": 0, "nitrogen": 0}, "nominal_atomic_percent": {"B": 9.98, "O": 60.08, "Si": 15.17, "Zn": 14.77}, "method": "One cell of this glass, which learned potentials quenched from the melt and DFT then relaxed. One cell's values scatter about the glass's. Springs kept the hot anions from pairing. So fast a quench leaves more disorder than a real glass has, and the composition may really crystallise or unmix. VASP then calculated the cells in r²SCAN+rVV10 at one k-point, without spin. A cell counts as relaxed if no force is over 0.15 eV/Å. A learned potential proposes how the ions follow a strain or a field, and directions in which it slides are pinned. That can leave one cell's modulus a fifth too high. The moduli are Voigt's averages, an upper bound. Neighbours are counted within 1.32 times the cation's usual distance to its three nearest anions, and their means are over the cations. The mean bond length averages each kind of bond's median. The formation energy is from the elements' crystals and molecules, whose runs had their own cutoff and k-meshes, with no correction. The electrons' responses are plain r²SCAN's. The spectrum is of independent electrons on a finer mesh, with the empty bands raised by HSE06's shift. Tauc's line is fitted where α is 30,000 to 200,000 per cm, and no gap is given where it ends well below the cells' lowest transitions. The index is at 633 nm, from ε∞ in a finite field, with that spectrum's dispersion.", "check_against_measurements": {"summary": "Against measurements on dense films and bulk glasses of oxides and oxynitrides, this method's mean error, and its root-mean-square error in a change, were: density 1% low and 5% (45 cases); Young's modulus 18% low and 21% (29 cases); index 1% high and 3% (34 cases); dielectric constant κ 3% low and 37% (76 cases); Tauc gap 13% low and 23% (31 cases, and 1 with no value). Over amorphous materials of all sorts, they were 1% high and 2% for 50 bond lengths, and 1% high and 13% for 53 coordination numbers. No formation energy or thermal conductivity was compared.", "properties": {"density": {"bar": "met", "least_change_taken_as_resolved": "12%"}, "Young's modulus": {"bar": "missed, with an error in a change of 21% (23% among films), against a bar of 11% and 64% for predicting no change", "least_change_taken_as_resolved": "26%"}, "refractive index": {"bar": "missed, with an error in a change of 4.1% among films, against a bar of 3.5% and 19% for predicting no change", "least_change_taken_as_resolved": "7%"}, "dielectric constant κ": {"bar": "missed, with an error in a change of 37% (45% among films), against a bar of 15% and 90% for predicting no change", "least_change_taken_as_resolved": "57%"}, "Tauc gap": {"bar": "missed, with an error in a change of 23%, against a bar of 9% and 39% for predicting no change", "least_change_taken_as_resolved": "26%"}, "mean bond length": {"bar": "missed, with an error in a change of 2.7% among films, against a bar of 2% and 22% for predicting no change", "least_change_taken_as_resolved": "4%"}, "mean coordination number": {"bar": "missed, with an error in a change of 13% (15% among films), against a bar of 10% and 69% for predicting no change", "least_change_taken_as_resolved": "17%"}}}, "atoms_in_the_cell": {"B": 10, "O": 60, "Si": 15, "Zn": 15}, "density_g_per_cm3": 3.154, "youngs_modulus_gpa": 46.653, "mean_coordination": 3.75, "mean_bond_length_angstrom": 1.706, "formation_energy_ev_per_atom": -2.424, "bulk_modulus_gpa": 44.981, "shear_modulus_gpa": 17.577, "failures": [], "structure_from_the_learned_potential": {"cubic_cell_side_angstrom": 11.005, "positions_angstrom": {"B": [[6.613, 3.717, 4.195], [1.971, 5.694, 5.788], [4.473, 10.548, 3.166], [0.892, 1.269, 8.641], [6.971, 7.42, 1.08], [4.63, 4.019, 8.283], [5.71, 7.357, 9.939], [7.028, 0.591, 5.52], [7.78, 3.02, 8.375], [7.625, 4.296, 6.315]], "O": [[1.871, 4.743, 6.831], [2.771, 9.515, 6.742], [2.036, 6.959, 9.63], [0.904, 1.072, 9.993], [7.451, 5.469, 6.924], [4.493, 7.77, 9.407], [7.71, 0.962, 1.798], [7.789, 3.1, 6.985], [1.421, 0.342, 7.804], [6.506, 8.47, 6.665], [10.463, 7.505, 0.612], [4.471, 0.939, 3.208], [3.961, 0.533, 8.192], [5.492, 9.836, 3.631], [0.694, 5.834, 4.999], [0.458, 2.437, 8.072], [5.611, 2.0, 0.372], [7.743, 10.676, 6.197], [7.117, 2.036, 9.016], [6.677, 3.745, 2.789], [5.807, 1.021, 6.048], [7.617, 4.221, 4.918], [5.834, 7.37, 0.285], [10.253, 7.186, 3.291], [3.324, 3.304, 0.963], [0.469, 4.572, 10.252], [9.261, 10.234, 3.251], [4.507, 5.326, 7.962], [3.262, 2.091, 5.685], [1.098, 0.555, 3.523], [3.134, 8.216, 0.667], [2.958, 5.324, 4.708], [5.138, 6.818, 5.163], [9.536, 1.854, 10.59], [5.016, 3.096, 7.351], [7.466, 1.082, 4.316], [2.612, 9.559, 9.413], [6.79, 10.207, 8.726], [1.179, 8.513, 2.326], [7.726, 8.485, 1.085], [5.643, 4.572, 0.513], [8.891, 8.991, 7.804], [0.786, 8.507, 5.009], [0.461, 8.449, 7.563], [7.144, 6.289, 1.911], [9.875, 6.67, 8.623], [1.247, 2.999, 3.688], [10.567, 10.642, 0.837], [5.433, 3.246, 4.714], [6.628, 6.912, 9.062], [3.319, 10.028, 2.588], [1.13, 5.825, 1.877], [2.361, 6.974, 6.417], [4.293, 3.534, 9.524], [8.49, 3.95, 9.113], [3.375, 7.535, 3.312], [9.754, 1.849, 3.303], [0.512, 2.07, 1.339], [9.697, 7.267, 5.987], [4.777, 5.454, 2.857]], "Si": [[4.853, 2.348, 5.94], [2.834, 8.552, 2.197], [0.321, 1.878, 2.964], [3.064, 8.153, 10.059], [8.584, 0.691, 3.15], [9.948, 7.842, 7.517], [10.808, 1.069, 0.193], [2.794, 10.5, 8.096], [7.425, 9.589, 7.423], [4.117, 6.295, 4.056], [0.232, 7.153, 1.956], [1.63, 8.43, 6.445], [6.075, 5.081, 1.972], [4.679, 3.307, 0.089], [10.78, 7.166, 4.812]], "Zn": [[5.763, 0.747, 8.496], [5.853, 6.631, 7.142], [5.96, 1.694, 2.277], [0.134, 9.94, 3.322], [8.134, 5.808, 8.776], [1.804, 2.853, 6.735], [2.784, 1.567, 3.852], [1.529, 4.815, 3.384], [5.786, 8.637, 4.953], [0.151, 6.456, 10.106], [10.289, 3.361, 9.444], [1.704, 3.893, 0.38], [2.678, 5.871, 8.234], [7.611, 1.68, 10.901], [9.315, 9.295, 1.034]]}}, "structure_relaxed_by_dft": {"cubic_cell_side_angstrom": 10.915, "positions_angstrom": {"B": [[6.55, 3.635, 4.093], [1.997, 5.641, 5.817], [4.464, 10.366, 3.181], [0.855, 1.307, 8.481], [6.959, 7.364, 1.169], [4.517, 3.996, 8.237], [5.699, 7.372, 9.916], [6.988, 0.581, 5.516], [7.756, 3.04, 8.268], [7.51, 4.308, 6.218]], "O": [[1.816, 4.667, 6.82], [2.793, 9.465, 6.653], [2.015, 7.01, 9.564], [0.932, 1.187, 9.848], [7.267, 5.459, 6.849], [4.513, 7.825, 9.356], [7.705, 0.877, 1.745], [7.756, 3.113, 6.878], [1.374, 0.351, 7.667], [6.378, 8.434, 6.718], [10.28, 7.401, 0.58], [4.471, 0.844, 3.137], [3.914, 0.634, 8.072], [5.529, 9.663, 3.56], [0.704, 5.785, 4.987], [0.372, 2.427, 7.864], [5.561, 1.911, 0.325], [7.697, 10.591, 6.222], [7.068, 2.084, 8.926], [6.665, 3.603, 2.683], [5.771, 1.015, 6.035], [7.5, 4.229, 4.822], [5.833, 7.399, 0.353], [10.131, 7.05, 3.259], [3.281, 3.23, 1.006], [0.819, 4.62, 9.861], [9.27, 10.135, 3.233], [4.309, 5.32, 8.089], [3.225, 2.022, 5.592], [1.118, 0.552, 3.429], [3.161, 8.249, 0.666], [2.972, 5.193, 4.73], [5.101, 6.746, 5.142], [9.496, 2.009, 10.491], [4.963, 3.214, 7.203], [7.428, 1.038, 4.294], [2.599, 9.58, 9.328], [6.745, 10.184, 8.774], [1.133, 8.355, 2.266], [7.7, 8.424, 1.369], [5.567, 4.494, 0.443], [8.799, 8.907, 7.832], [0.797, 8.437, 4.936], [0.467, 8.428, 7.473], [7.152, 6.138, 1.848], [9.841, 6.576, 8.492], [1.24, 2.982, 3.724], [10.472, 10.637, 0.739], [5.381, 3.131, 4.591], [6.597, 6.885, 9.042], [3.235, 9.836, 2.787], [1.022, 5.646, 1.795], [2.383, 6.914, 6.372], [4.182, 3.355, 9.418], [8.485, 3.971, 8.992], [3.278, 7.293, 3.23], [9.679, 1.853, 3.275], [0.536, 2.158, 1.313], [9.583, 7.264, 5.916], [4.815, 5.33, 2.858]], "Si": [[4.799, 2.323, 5.882], [2.788, 8.415, 2.2], [0.332, 1.888, 2.935], [3.064, 8.173, 9.965], [8.546, 0.663, 3.131], [9.874, 7.806, 7.448], [10.748, 1.162, 0.139], [2.775, 10.473, 7.982], [7.337, 9.526, 7.462], [4.113, 6.161, 4.041], [0.156, 7.022, 1.904], [1.668, 8.354, 6.386], [6.06, 4.958, 1.9], [4.597, 3.206, 0.074], [10.683, 7.092, 4.768]], "Zn": [[5.693, 0.798, 8.499], [5.627, 6.591, 7.185], [5.943, 1.589, 2.217], [0.231, 9.804, 3.422], [8.058, 5.801, 8.65], [1.711, 2.803, 6.495], [2.812, 1.541, 3.741], [1.522, 4.802, 3.406], [5.823, 8.529, 4.944], [0.164, 6.516, 9.99], [10.31, 3.467, 9.249], [1.639, 3.93, 0.494], [2.346, 5.423, 8.534], [7.592, 1.703, 10.795], [9.197, 9.356, 1.107]]}}, "run_times": ["melt and quench on the learned potential PET-MAD-S 1.6 (with VASP's single points, to correct its pressure), 6 runs (98 to 103 atoms): 8,850 to 9,906 s each on 4 vCPUs (AMD EPYC).", "r²SCAN+rVV10 relaxation in VASP, 6 runs (98 to 103 atoms): 556 to 5,336 s each on 16 vCPUs (AMD EPYC, Intel Xeon).", "r²SCAN response to a field in VASP, 4 runs (98 to 100 atoms): 1,066 to 3,053 s each on 16 vCPUs (AMD EPYC, Intel Xeon).", "r²SCAN response to a field in VASP (again, by damped steps, as the Born charges had missed their sum rule) (100 atoms): 2,577 s on 16 vCPUs (AMD EPYC).", "r²SCAN+rVV10 force constants in VASP, 4 runs (98 to 100 atoms): 1,137 to 1,761 s each on 16 vCPUs (AMD EPYC, Intel Xeon).", "r²SCAN+rVV10 elastic constants in VASP, 6 runs (98 to 103 atoms): 1,944 to 3,958 s each on 16 vCPUs (AMD EPYC, Intel Xeon).", "HSE06 levels in VASP, 4 runs (98 to 100 atoms): 193 to 255 s each on 16 vCPUs (AMD EPYC, Intel Xeon).", "r²SCAN optical spectrum in VASP, 4 runs (98 to 100 atoms): 350 to 934 s each on 16 vCPUs (AMD EPYC, Intel Xeon)."]}